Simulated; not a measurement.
{"formula": "Ba2BiInSe5", "space_group": "Cmc2_1", "property": "point defect", "of": {"defect": "Ho on Bi's site"}, "method": {"name": "HSE06 supercell at one k-point, with the atoms held where r²SCAN+rVV10 left them after a search in PBEsol, and corrected for its size, with the 4f electrons of Ho held in the core, as many as Ho³⁺ has", "program": "VASP 6.6.1, with our DFT code for the band gap and the permittivities, and pydefect 0.10.1 for the correction", "known_error": "This sort of defect wasn't checked systematically, but donors' levels deeper than 0.1 eV were 0.3 eV from measured ones on average, and anion vacancies' 0.5 eV; any level at which the 4f shell of Ho gains or loses an electron is missing, and so is any charge that needs one."}, "notes": ["Charges from +2 to −2 were calculated, in a supercell of 54 atoms whose images lie 11.5 Å apart. There, at one mean-value k-point, away from Γ, VASP relaxed 17 defect structures with PBEsol, and then, with r²SCAN+rVV10, the best at each charge that the defect held. A relaxation stops, often at its first step in the second functional, once it is predicted to gain under 4 meV more in the first or 8 meV in the second, and that gain is counted. One that runs out of steps may have up to 50 meV left. The size correction (after Kumagai and Oba) uses a static permittivity of 16 to 37 by axis.", "The 4f electrons of Ho are held in the core, so any band edge, level or trapping that they would bring is left out.", "An electron that might trap itself beside it wasn't sought. Only the nearest neighbours are listed, so longer bonds may be left out."], "caution": "The crystal's structure or ground state is in some doubt; see the notes after the results.", "values": {"host_band_gap_eV": 1.78, "stable_charges": [0], "transition_levels": []}, "structure": {"cell": {"a": 4.325, "b": 19.093, "c": 13.23}, "sites": [["Ba", "4a", 0, 0.1134, 0], ["Ba", "4a", 0, 0.129, 0.3735], ["Bi", "4a", 0, 0.2163, 0.6632], ["In", "4a", 0, 0.442, 0.2438], ["Se", "4a", 0, 0.045, 0.6322], ["Se", "4a", 0, 0.2847, 0.0177], ["Se", "4a", 0, 0.3125, 0.32], ["Se", "4a", 0, 0.3585, 0.6843], ["Se", "4a", 0, 0.4957, 0.914]], "relaxed_in": "r²SCAN+rVV10", "starting_structure": "a measured one from the Crystallography Open Database"}, "ground_state": {"method": "r²SCAN+rVV10", "program": "our DFT code", "energy_above_hull_meV_per_atom": 0, "magnetic_order": "none"}, "notes_on_the_results": {"notes": ["VASP then ran HSE06 on two of the defect's structures and on the perfect cell, with the atoms held. Those are the states that were stable in r²SCAN or might become so, and the hybrid hasn't tested any other charge. The valence-band top is the perfect cell's highest level, moved by r²SCAN's step from its k-point to the true top, and the gap of 1.8 eV is HSE06's by our DFT code. These values leave out spin–orbit coupling, which narrows the ground state's gap by 0.10 eV.", "The defect is neutral at every Fermi level, with no level found in the gap. No positive state was found to be stable in the gap (though the crossing (+2/0) lies only 0.01 eV inside the valence band). No negative state was found to be stable in the gap.", "Counting from the valence-band top, the study from r²SCAN+rVV10's energies, in the same gap, has no level in the gap.", "At a charge of 0, it has 6 Se at 2.72 to 3.09 Å, where Bi had 6 Se at 2.73 to 3.30 Å.", "The remaining notes are on the crystal's structure and ground state.", "Spin–orbit coupling narrows the gap in r²SCAN+rVV10 little, if at all. In our tests on such compounds of Pb, Bi or Po, that gap was typically 20 to 30% narrower than HSE06's, which may itself be too wide."]}, "run_times": {"this_property": ["Our DFT code, r²SCAN single point, 2 runs (18 atoms): 53 s (20 k-points) and 2.5 min (80 k-points) on 4 vCPUs (Intel Xeon).", "Our DFT code, r²SCAN single point with band energies (18 atoms, 20 k-points, bands at 48 k-points): 37 s on 16 vCPUs (AMD EPYC).", "Our DFT code, r²SCAN single point with band energies, 3 runs (18 atoms): from 70 s (20 k-points, bands at 6 k-points) to 82 s (60 k-points, bands at 4 k-points) on 4 vCPUs (Intel Xeon), summing to 3.9 min.", "Our DFT code, HSE06 single point with band energies (18 atoms, 24 k-points, bands at 1 k-point): 3.5 min on 32 vCPUs (AMD EPYC).", "Our DFT code, r²SCAN DFPT Γ-point phonons, permittivity and Born charges with their ground state (18 atoms, 40 k-points, further k-points of its own for the field's response): 18 min on 4 vCPUs (Intel Xeon 6975P-C).", "pydefect, finite-size charge corrections, 22 runs: 2 to 7 s each on 4 vCPUs, summing to 73 s.", "Its runs, timed or not, include those on the perfect crystal, and the semilocal search for the defect's structures."]}}